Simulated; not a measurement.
{"formula": "Ca7V3N9", "space_group": "P2_1/m", "property": "electric field gradients and quadrupole couplings", "method": {"name": "r²SCAN", "program": "dft", "known_error": "In our tests on 74 crystals, 83 quadrupole couplings of various elements lay typically 10% from the measured ones, and within 25% four times in five, though small ones can be far off."}, "notes": ["The gradients are for atoms at rest. Vzz is the tensor's principal value of largest size. A coupling is the size of eQVzz/h, for the isotope's tabulated quadrupole moment Q (Stone, IAEA, INDC(NDS)-0833, 2021). A site's number counts its element's sites in the structure's order."], "caution": "Some of these results are doubtful; see the notes after them.", "values": {"sites": {"Ca1": {"Vzz_1e21_V_per_m2": 7.1, "asymmetry": 0.5, "isotope": "43Ca", "quadrupole_coupling_size_MHz": 7.01, "highest_NQR_line_MHz": 1.46}, "Ca2": {"Vzz_1e21_V_per_m2": 2.91, "asymmetry": 0.53, "isotope": "43Ca", "quadrupole_coupling_size_MHz": 2.87, "highest_NQR_line_MHz": 0.598}, "Ca3": {"Vzz_1e21_V_per_m2": -1.87, "asymmetry": 0.8, "isotope": "43Ca", "quadrupole_coupling_size_MHz": 1.84, "highest_NQR_line_MHz": 0.368}, "Ca4": {"Vzz_1e21_V_per_m2": 5.07, "asymmetry": 0.53, "isotope": "43Ca", "quadrupole_coupling_size_MHz": 5.0, "highest_NQR_line_MHz": 1.04}, "V1": {"Vzz_1e21_V_per_m2": -4.94, "asymmetry": 0.45, "Vzz_axis": "at 58° to its shortest bond (to N)", "isotope": "51V", "quadrupole_coupling_size_MHz": 6.21, "highest_NQR_line_MHz": 1.3}, "V2": {"Vzz_1e21_V_per_m2": -6.65, "asymmetry": 0.13, "Vzz_axis": "at 55° to its shortest bond (to N)", "isotope": "51V", "quadrupole_coupling_size_MHz": 8.36, "highest_NQR_line_MHz": 1.79}, "V3": {"Vzz_1e21_V_per_m2": 5.3, "asymmetry": 0.1, "Vzz_axis": "at 43° to its shortest bond (to N)", "isotope": "51V", "quadrupole_coupling_size_MHz": 6.66, "highest_NQR_line_MHz": 1.43}, "N1": {"Vzz_1e21_V_per_m2": 1.52, "asymmetry": 0.15, "isotope": "14N", "quadrupole_coupling_size_MHz": 0.75, "highest_NQR_line_MHz": 0.59}, "N2": {"Vzz_1e21_V_per_m2": 1.88, "asymmetry": 0.74, "isotope": "14N", "quadrupole_coupling_size_MHz": 0.93, "highest_NQR_line_MHz": 0.87}, "N3": {"Vzz_1e21_V_per_m2": 1.45, "asymmetry": 0.85, "isotope": "14N", "quadrupole_coupling_size_MHz": 0.716, "highest_NQR_line_MHz": 0.688}, "N4": {"Vzz_1e21_V_per_m2": -1.39, "asymmetry": 0.41, "isotope": "14N", "quadrupole_coupling_size_MHz": 0.688, "highest_NQR_line_MHz": 0.586}, "N5": {"Vzz_1e21_V_per_m2": -1.74, "asymmetry": 0.33, "isotope": "14N", "quadrupole_coupling_size_MHz": 0.858, "highest_NQR_line_MHz": 0.715}, "N6": {"Vzz_1e21_V_per_m2": -3.84, "asymmetry": 0.61, "isotope": "14N", "quadrupole_coupling_size_MHz": 1.9, "highest_NQR_line_MHz": 1.71}}}, "structure": {"cell": {"a": 6.035, "b": 9.939, "c": 8.953, "beta": 91.46}, "sites": [["Ca", "2e", 0.0897, 0.25, 0.2059], ["Ca", "4f", 0.0693, 0.5836, 0.1698], ["Ca", "4f", 0.2476, 0.0807, 0.5116], ["Ca", "4f", 0.4221, 0.5678, 0.8378], ["V", "2e", 0.3271, 0.25, 0.9358], ["V", "2e", 0.546, 0.25, 0.72], ["V", "2e", 0.7192, 0.25, 0.4297], ["N", "2e", 0.2237, 0.25, 0.7307], ["N", "2e", 0.4595, 0.25, 0.3367], ["N", "2e", 0.6463, 0.25, 0.9307], ["N", "4f", 0.1249, 0.6076, 0.6529], ["N", "4f", 0.2321, 0.0955, 0.0214], ["N", "4f", 0.3649, 0.6048, 0.3752]], "relaxed_in": "r²SCAN", "starting_structure": "a calculated one from the Materials Project"}, "ground_state": {"method": "r²SCAN", "program": "dft", "energy_above_hull_meV_per_atom": 28, "magnetic_order": "none"}, "notes_on_the_results": {"notes": ["By Löwdin's projections, V1's d orbitals hold 3.66 electrons, and dxy + dx²−y² − (dxz + dyz)/2 − dz² is −0.29, with z along the axis of Vzz; V2's d orbitals hold 3.69 electrons, and dxy + dx²−y² − (dxz + dyz)/2 − dz² is −0.24, with z along the axis of Vzz; V3's d orbitals hold 3.50 electrons, and dxy + dx²−y² − (dxz + dyz)/2 − dz² is +0.09, with z along the axis of Vzz. These counts move charge from anions to cations, so they compare only between sites with like neighbours, and to about 0.03 electron. A positive imbalance makes Vzz more positive, but uneven p orbitals, which aren't counted, often outweigh it.", "Where the asymmetry is near 1, Vzz's sign and axis say little.", "The remaining notes are on the crystal's structure and ground state.", "In r²SCAN, a gap as narrow as this crystal's is often half the real one, or less."]}, "run_times": {"this_property": ["r²SCAN single point with electric field gradients (38 atoms, 72 k-points): 23 s on 16 vCPUs (AMD EPYC).", "r²SCAN single point (38 atoms, 72 k-points): 34 s on 16 vCPUs (AMD EPYC).", "Together these used 15 vCPU-minutes."]}}